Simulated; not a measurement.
{"formula": "Mg2In8Sn", "space_group": "C2/m", "property": "Bader charges", "method": {"name": "r²SCAN, with Bader's analysis of the density", "program": "our DFT code", "known_error": "In our tests on over 100 crystals, our DFT code's and VASP's mean charges of an element differed by 0.01 e in the median, and by about 0.3 e at most, in perchlorates, where our DFT code's match a calculation with all the electrons."}, "notes": ["Sites are numbered by element in the order of the structure's list, and are given only where an element's atoms differ by 0.05 e or more.", "A Bader charge is not an oxidation state: in a salt it's usually smaller, and in an alloy it also counts how the atoms share the space.", "Our own script averages the atoms' charges, and gives any maximum of the density on a bond between two like atoms of a non-metal or metalloid to those atoms.", "Electrons between the atoms, as in an electride, count as an atom's unless the density has a maximum there.", "The values leave out spin–orbit coupling."], "caution": "The crystal's structure or ground state is in some doubt; see the notes after the results.", "structure": {"cell": {"a": 21.257, "b": 4.505, "c": 6.325, "beta": 107.87}, "sites": [["Mg", "4i", 0.2971, 0, 0.1935], ["In", "4i", 0.1145, 0, 0.4663], ["In", "4i", 0.1434, 0, 0.9985], ["In", "4i", 0.2896, 0, 0.6697], ["In", "4i", 0.4567, 0, 0.2668], ["Sn", "2a", 0, 0, 0]], "relaxed_in": "r²SCAN", "starting_structure": "a calculated one from the Alexandria database"}, "values": {"mean_charges_e": {"Mg": 1.45, "In": -0.33, "Sn": -0.25}, "charges_of_unlike_sites_e": {"In1": -0.1, "In2": -0.62, "In3": -0.59, "In4": -0.02}, "mean_basin_volumes_Å3": {"Mg": 8.1, "In": 30.2, "Sn": 30.7}}, "ground_state": {"method": "r²SCAN", "program": "our DFT code", "energy_above_hull_meV_per_atom": 67, "magnetic_order": "none"}, "notes_on_the_results": {"notes": ["The remaining notes are on the crystal's structure and ground state.", "The crystal's relaxation moved far from the starting structure."]}, "run_times": {"this_property": ["Our DFT code, r²SCAN single point with Bader charges (11 atoms, 336 k-points): 23 s on 16 vCPUs (Intel Xeon)."]}}